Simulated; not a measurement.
{"formula": "GeO2", "space_group": "I-42d", "property": "phonon spectrum", "method": {"name": "harmonic phonons by finite displacements in r²SCAN", "program": "The DFT code for the forces and phonopy 4.13 for the interpolation, with our own scripts for the force constants and sums", "known_error": "In our tests of r²SCAN on insulators without moments, the highest optical frequency at Γ, without any longitudinal shift, was typically 1.3% from the measured one (91 crystals) and the entropy at 298 K 1.2% (62), with nine in ten within about 6 and 4%, but one soft polar mode was 30% too low."}, "notes": ["The force constants are from frozen waves at 10 distinct wavevectors, on a superlattice that is at least 14 Å across.", "The LO–TO splitting is from Born charges and ε∞ found by perturbation theory with r²SCAN.", "The optical frequencies at Γ are without the shift of the longitudinal modes.", "The sums over the modes are given whether or not the crystal survives to each temperature, and leave out anharmonicity and thermal expansion.", "An instability between the calculated wavevectors could be missed, as could a weak one to a uniform strain.", "The Debye temperature is that of a Debye spectrum with the same mean frequency, and can lie far from the usual one, which rests on the sound waves.", "The dispersion's lines are in the reciprocal axes of the conventional cell, and run from Γ up to the wave that doubles the primitive cell. A point with * is interpolated, which is least sure for the lowest branches, and can make a real mode imaginary. At ζ = 0 the longitudinal modes have their shift for that direction.", "Wavevectors q are in the reciprocal axes of the conventional cell.", "The remaining notes are on the crystal's structure and ground state.", "The gap in r²SCAN is typically 20 to 30% too narrow, by our tests."], "values": {"has_imaginary_modes": false, "highest_frequency_cm-1": 956, "optical_frequencies_at_gamma_cm-1": [151, 151, 274, 283, 288, 288, 308, 416, 546, 559, 559, 836, 862, 862, 937], "highest_longitudinal_frequency_at_gamma_cm-1": 956, "frequencies_at_zone_boundary_cm-1": {"q = (1/2, 0, 1/2)": [42, 43, 168, 170, 187, 212, 233, 289, 302, 318, 449, 542, 557, 595, 844, 861, 938, 947], "q = (0, 0, 1)": [43, 43, 190, 190, 198, 198, 244, 244, 315, 315, 498, 498, 590, 590, 858, 858, 943, 943], "q = (1/2, 1/2, 0)": [82, 82, 161, 161, 196, 196, 254, 254, 317, 317, 500, 500, 578, 578, 847, 847, 948, 948]}, "dispersion_cm-1": {"(ζ, 0, 0)": {"ζ = 0": [0, 0, 0, 151, 157, 275, 283, 288, 308, 310, 416, 546, 559, 597, 836, 862, 937, 956], "ζ = 1/4*": [30, 43, 66, 158, 165, 246, 278, 293, 302, 315, 429, 550, 551, 599, 836, 863, 940, 952], "ζ = 1/2": [41, 91, 129, 165, 190, 192, 272, 274, 309, 314, 456, 528, 564, 601, 842, 861, 944, 945], "ζ = 3/4*": [47, 94, 145, 172, 193, 226, 244, 255, 314, 315, 483, 506, 581, 597, 852, 859, 941, 946], "ζ = 1": [43, 43, 190, 190, 198, 198, 244, 244, 315, 315, 498, 498, 590, 590, 858, 858, 943, 943]}, "(ζ, ζ, 0)": {"ζ = 0": [0, 0, 0, 151, 157, 275, 283, 288, 308, 310, 416, 546, 559, 597, 836, 862, 937, 956], "ζ = 1/8*": [28, 35, 41, 154, 163, 263, 272, 289, 310, 316, 423, 548, 555, 596, 837, 861, 938, 954], "ζ = 1/4": [56, 62, 79, 163, 180, 237, 254, 287, 311, 321, 444, 542, 555, 594, 839, 857, 942, 952], "ζ = 3/8*": [76, 77, 119, 179, 200, 202, 241, 275, 313, 320, 472, 524, 566, 588, 842, 852, 945, 950], "ζ = 1/2": [82, 82, 161, 161, 196, 196, 254, 254, 317, 317, 500, 500, 578, 578, 847, 847, 948, 948]}, "(0, 0, ζ)": {"ζ = 0": [0, 0, 0, 151, 151, 275, 288, 288, 308, 362, 416, 546, 559, 559, 862, 862, 937, 947], "ζ = 1/4*": [24, 24, 43, 155, 155, 274, 283, 283, 304, 353, 428, 543, 564, 564, 862, 862, 938, 947], "ζ = 1/2": [39, 39, 90, 168, 168, 263, 271, 271, 300, 339, 451, 533, 575, 575, 860, 860, 939, 946], "ζ = 3/4*": [43, 43, 140, 187, 187, 233, 254, 254, 305, 326, 475, 517, 586, 586, 859, 859, 941, 945], "ζ = 1": [43, 43, 190, 190, 198, 198, 244, 244, 315, 315, 498, 498, 590, 590, 858, 858, 943, 943]}}, "density_of_states": {"bin_width_cm-1": 50, "percent_of_modes": [3, 8, 5, 10, 9, 8, 11, 0, 1, 4, 5, 11, 0, 0, 0, 0, 5, 6, 10, 1]}, "mean_frequency_cm-1": 429, "mean_frequency_by_element_cm-1": {"Ge": 301, "O": 493}, "debye_temperature_of_the_mean_frequency_K": 823, "widest_gap_cm-1": 235, "branch_groups": [{"branches": 10, "range_cm-1": [0, 362], "kinetic_energy_percent": {"O": 56, "Ge": 44}}, {"branches": 4, "range_cm-1": [416, 601], "kinetic_energy_percent": {"O": 69, "Ge": 31}}, {"branches": 2, "range_cm-1": [836, 863], "kinetic_energy_percent": {"O": 89, "Ge": 11}}, {"branches": 2, "range_cm-1": [937, 956], "kinetic_energy_percent": {"O": 92}}], "zero_point_energy_meV_per_atom": 79.8, "vibrational_free_energy_meV_per_atom": {"50 K": 79, "100 K": 77, "200 K": 68, "298 K": 51, "600 K": -32, "1000 K": -196}, "vibrational_entropy_J_per_K_mol_atoms": {"50 K": 2.0, "100 K": 5.6, "200 K": 13.0, "298 K": 19.2, "600 K": 33.2, "1000 K": 45.0}, "isochoric_heat_capacity_J_per_K_mol_atoms": {"50 K": 3.3, "100 K": 7.7, "200 K": 13.7, "298 K": 17.4, "600 K": 22.2, "1000 K": 23.8}, "isochoric_specific_heat_at_298_K_J_per_g_K": 0.498, "mean_on_site_force_constant_N_per_m": {"Ge": 612, "O": 315}, "rms_displacement_along_one_axis_at_298_K_Å": {"Ge": 0.097, "O": 0.123}, "rms_displacement_along_one_axis_at_0_K_Å": {"Ge": 0.04, "O": 0.063}, "rms_displacement_by_axis_at_298_K_Å": {"Ge": {"c": 0.099, "perpendicular to c": 0.095}, "O": {"c": 0.136, "perpendicular to c": 0.116}}}, "measured": ["Measured on GeO2 (amorphous): Debye temperature 309 K (low-temperature limit).", "Measured on GeO2 (tetragonal, P42/mnm): Debye temperature 870 K.", "Measured on GeO2 (phase not stated): heat capacity 52.1 J/(mol K) (298 K).", "Measured on GeO2 (trigonal, C8 type, P3121): heat capacity 17.36 J/(K·mol of atoms) (298 K).", "Measured on GeO2 (phase not stated): heat capacity 12.45 cal/(mol K) (298 K).", "Measured on GeO2 (rutile-type, P42/mnm): highest zone-centre phonon 873 cm⁻¹ (300 K, micro-Raman spectroscopy).", "Measured on GeO2 (rutile, P42/mnm): highest zone-centre phonon 870 cm⁻¹ (single crystal, nonpolarized backscattering Raman).", "Measured on GeO2 (rutile, P42/mnm): highest zone-centre phonon 870 cm⁻¹ (single crystal, B2g, Raman).", "Measured on GeO2 (tetragonal, P42/mnm): standard entropy 9.5 cal/(mol K), or 13.2 J/(K·mol of atoms) (298 K).", "Measured on GeO2 (phase not stated): standard entropy 55.02 J/(mol K) (298 K).", "Measured on GeO2 (phase not stated): standard entropy 13.21 cal/(mol K) (298 K)."], "structure": {"cell": {"a": 5.053, "c": 7.52}, "sites": [["Ge", "4a", 0, 0, 0], ["O", "8d", 0.1487, 0.25, 0.125]], "relaxed_in": "r²SCAN", "starting_structure": "a calculated one from the Open Quantum Materials Database"}, "ground_state": {"method": "r²SCAN", "program": "dft", "energy_above_hull_meV_per_atom": 73, "magnetic_order": "none"}, "notes_on_the_results": {"notes": ["The zone's boundary is listed only where a wave doubles the cell. The softest mode there has 68% of its kinetic energy on Ge and 32% on O. O moves furthest.", "The remaining notes are on the crystal's structure and ground state.", "The crystal lies 73 meV per atom above another structure of this formula, one from the Materials Project in space group P4_2/mnm."]}, "run_times": {"this_property": ["r²SCAN single point, 54 runs: from 7 s (6 atoms, 128 k-points) to 26 s (24 atoms, 32 k-points) on 4 vCPUs (AMD EPYC), summing to 17 min.", "r²SCAN DFPT permittivity and Born charges with their ground state (6 atoms, 5×5×5 k-mesh, further k-points of its own for the field's response): 11 s on 4 vCPUs (AMD EPYC).", "phonopy, phonon spectrum and thermal properties from given force constants (6 atoms): 2 s on 4 vCPUs (AMD EPYC).", "phonopy, phonon density of states from given force constants (6 atoms): 2 s on 4 vCPUs (AMD EPYC).", "phonopy, phonon dispersion from given force constants (6 atoms): 1 s on 4 vCPUs (AMD EPYC).", "Together these used 69 vCPU-minutes."]}}